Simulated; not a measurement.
{"material": "Ta₃Sn on Si(110)", "family": "metallic compounds on silicon and germanium", "design": {"semiconductor": "Si", "face": "(110)", "contact": "Ta3Sn"}, "name": "Ta₃Sn on Si(110)", "semiconductor": "Si", "semiconductor_face": "(110)", "contact": "Ta3Sn", "contact_structure": "relaxed from COD 4123983", "contact_space_group": "Pm-3n", "spin": "none, so any magnetic order is left out", "terminating_element": null, "segregated_element": null, "method": "Periodic cells of alternating semiconductor and contact, each with two interfaces and its own orientation of the contact, which takes the strain. The learned potential PET-MAD chose each cell's endings and arrangement. Our DFT code then relaxed all but the semiconductor's middle in r²SCAN (PAW, 480 eV). A barrier joins r²SCAN's Fermi level to the bulk's HSE06 band edges through the electrostatic potential in that middle, with spin–orbit coupling in the valence edge. It and the interface energy are means of the cell's two interfaces. The interface energy is against the bulk semiconductor and the strained contact, whose strain energy is the learned potential's, at the chemical potentials given, which are in the middle of any range that is left free, and against the pure element for any added atoms. That with no reservoir has each cell at the potentials that favour it least, of those that the two crystals allow. A relaxation has settled once its forces are under 0.12 eV/Å and the next step promises under 0.03 eV, or once they are under 0.35 eV/Å and two steps have gained under 0.03 eV.", "check_against_measurements": {"summary": "This method failed its comparison with measurements on such contacts. Against published barriers of 12 compound contacts on Si and Ge, half of them sputtered nitrides and most with one reading, it was 0.30 eV off (root mean square). The difference between two contacts was 0.36 eV off, which is worse than the 0.26 eV of predicting none, and had the right sign in only 7 of 18 pairs that differ by 0.2 eV or more. Three of the nitrides, including the worst miss, had an amorphous layer at the interface, which the calculation lacks, but it fails without them too. SiGe and interface energies are unchecked. So these values are this method's, and aren't known to be a real contact's.", "properties": {}}, "notes": ["every interface is clean and at 0 K; the search lets the outer 3 to 4 Å of each crystal mix, which for a reactive metal can take up most or all of the contact, as that may be only 11 Å thick", "the search is short and can miss the lowest arrangement, and the barriers have no image lowering or band bending", "the k-mesh is shifted to leave out the zone's centre, so states at a band's very edge aren't sampled; a negative barrier means that the Fermi level lies in the band, and its size is rough", "VASP supplied the band edges' small steps from the k-mesh to the true extrema, and the spin–orbit shift"], "caution": "Some of these results are doubtful; see the notes after them.", "electron_barrier_eV": 0.36, "hole_barrier_eV": 0.75, "hse06_band_gap_eV": 1.12, "interface_energy_J_per_m2": 0.66, "interface_energy_with_no_reservoir_J_per_m2": 0.73, "values_are": "means over the cells", "cells_without_a_result": 0, "barrier_standard_error_eV": 0.07, "barrier_standard_error_is": "from the 0.14 eV by which such a contact's cells usually scatter", "chemical_potentials_against_the_elements_eV": {"Si": 0.0, "Ta": -0.08, "Sn": -0.23}, "cells": [{"contact_face": "(110)", "contact_strains_percent": [2.8, 2.8], "area_angstrom2": 41.8, "formula": "Si52Sn6Ta27", "electron_barrier_eV": 0.33, "hole_barrier_eV": 0.79, "interface_energy_J_per_m2": 0.43, "rough_electron_barriers_at_the_semiconductors_upper_and_lower_faces_from_the_field_in_its_middle_eV": [0.54, 0.11], "depth_of_the_deepest_atom_whose_bonding_differs_from_the_bulks_angstrom": 5.6, "k_mesh": [6, 4, 1], "largest_force_eV_per_angstrom": 0.05, "relaxation_settled": true, "thickest_mixed_layer_angstrom": 2.3, "contact_atoms": 33, "contact_atoms_over_3.6_angstrom_from_the_semiconductors": 18, "structure_from_the_learned_potential": {"lattice_angstrom": [[0.0, 5.44, 0.0], [-7.693, 0.0, 0.0], [-1.571, -2.142, 37.336]], "species": ["Sn", "Sn", "Ta", "Ta", "Ta", "Ta", "Ta", "Ta", "Si", "Si", "Si", "Si", "Si", "Si", "Ta", "Ta", "Si", "Si", "Si", "Si", "Si", "Si", "Si", "Si", "Si", "Si", "Si", "Si", "Si", "Si", "Si", "Si", "Si", "Si", "Si", "Si", "Si", "Si", "Si", "Si", "Si", "Si", "Si", "Si", "Si", "Si", "Si", "Si", "Si", "Si", "Si", "Si", "Si", "Si", "Si", "Ta", "Si", "Si", "Si", "Si", "Si", "Si", "Si", "Ta", "Ta", "Ta", "Ta", "Ta", "Ta", "Sn", "Sn", "Ta", "Ta", "Ta", "Ta", "Ta", "Ta", "Sn", "Sn", "Ta", "Ta", "Ta", "Ta", "Ta", "Ta"], "cartesian_positions_angstrom": [[-0.676, 5.139, -15.105], [-4.568, 2.33, -15.024], [-1.761, 2.407, -14.216], [-3.505, 5.073, -14.222], [-6.498, 3.727, -13.307], [-6.475, 1.026, -13.049], [-1.549, 5.068, -12.318], [-3.633, 2.241, -12.06], [-0.973, 2.285, -11.842], [-4.412, 4.953, -11.89], [0.686, 4.926, -11.005], [-6.597, 2.632, -10.816], [-2.439, 0.811, -10.037], [-4.052, 3.7, -9.782], [-1.341, 3.723, -9.623], [-5.08, 0.916, -9.819], [-1.2, 1.728, -8.05], [0.377, 0.161, -8.746], [-4.438, 1.616, -7.419], [-5.178, 4.625, -7.867], [-2.947, 3.481, -7.509], [-7.31, 3.636, -7.298], [-6.21, 1.836, -5.962], [-1.823, 1.258, -5.815], [-3.58, -0.287, -5.972], [0.089, -0.056, -5.723], [-3.846, 4.08, -3.846], [0.0, 4.08, -3.846], [-1.923, 2.72, -3.846], [-5.77, 2.72, -3.846], [-1.923, 1.36, -1.923], [-5.77, 1.36, -1.923], [0.0, 0.0, -1.923], [-3.846, 0.0, -1.923], [0.0, 4.08, 0.0], [-3.846, 4.08, 0.0], [-5.77, 2.72, 0.0], [-1.923, 2.72, 0.0], [-5.77, 1.36, 1.923], [-1.923, 1.36, 1.923], [-3.846, 0.0, 1.923], [0.0, 0.0, 1.923], [-3.846, 4.08, 3.846], [0.0, 4.08, 3.846], [-1.923, 2.72, 3.846], [-5.77, 2.72, 3.846], [-1.936, 1.358, 5.763], [-5.794, 1.354, 5.784], [-0.016, 0.011, 5.804], [-3.876, 0.001, 5.714], [-5.384, 2.2, 7.952], [-1.822, 2.76, 7.652], [-3.777, 4.084, 7.62], [0.079, 4.138, 7.787], [-3.824, 0.632, 8.844], [-5.726, 4.156, 9.585], [-6.968, 1.398, 9.78], [-1.7, 1.578, 9.716], [-0.654, 4.512, 10.085], [-3.852, 2.818, 10.864], [-4.596, 0.459, 11.06], [-6.277, 2.806, 11.744], [-2.154, 0.195, 11.809], [-1.538, 2.908, 12.05], [-6.975, 0.095, 12.133], [-4.198, 4.301, 13.114], [-4.195, 1.599, 13.243], [-7.176, 2.926, 14.085], [-1.238, 0.241, 14.138], [-2.274, 2.963, 14.996], [-6.124, 0.205, 15.011], [-3.275, 0.216, 15.849], [-5.126, 2.932, 15.833], [-0.364, 4.293, 16.805], [-0.371, 1.574, 16.796], [-5.134, 0.205, 17.771], [-3.27, 2.938, 17.764], [-2.282, 0.222, 18.641], [-6.129, 2.925, 18.616], [-7.113, 0.208, 19.505], [-1.28, 2.937, 19.488], [-4.227, 4.299, 20.455], [-4.219, 1.575, 20.465], [-1.268, 0.252, 21.417], [-7.109, 2.924, 21.408]]}, "structure_relaxed_in_r2scan": {"lattice_angstrom": [[0.0, 5.44, 0.0], [-7.693, 0.0, 0.0], [-1.537, -2.139, 37.314]], "species": ["Sn", "Sn", "Ta", "Ta", "Ta", "Ta", "Ta", "Ta", "Si", "Si", "Si", "Si", "Si", "Si", "Ta", "Ta", "Si", "Si", "Si", "Si", "Si", "Si", "Si", "Si", "Si", "Si", "Si", "Si", "Si", "Si", "Si", "Si", "Si", "Si", "Si", "Si", "Si", "Si", "Si", "Si", "Si", "Si", "Si", "Si", "Si", "Si", "Si", "Si", "Si", "Si", "Si", "Si", "Si", "Si", "Si", "Ta", "Si", "Si", "Si", "Si", "Si", "Si", "Si", "Ta", "Ta", "Ta", "Ta", "Ta", "Ta", "Sn", "Sn", "Ta", "Ta", "Ta", "Ta", "Ta", "Ta", "Sn", "Sn", "Ta", "Ta", "Ta", "Ta", "Ta", "Ta"], "cartesian_positions_angstrom": [[-0.687, 5.164, -15.088], [-4.567, 2.315, -15.017], [-1.778, 2.441, -14.206], [-3.486, 5.06, -14.23], [-6.488, 3.744, -13.318], [-6.512, 1.029, -13.04], [-1.564, 5.071, -12.296], [-3.677, 2.25, -12.06], [-1.003, 2.315, -11.809], [-4.461, 5.01, -11.939], [0.683, 4.926, -10.999], [-6.594, 2.644, -10.798], [-2.445, 0.822, -10.029], [-4.016, 3.792, -9.86], [-1.35, 3.773, -9.608], [-5.091, 0.908, -9.83], [-1.203, 1.752, -8.016], [0.356, 0.215, -8.747], [-4.478, 1.539, -7.387], [-5.215, 4.567, -7.952], [-3.039, 3.432, -7.532], [-7.338, 3.642, -7.319], [-6.234, 1.851, -5.953], [-1.819, 1.221, -5.772], [-3.585, -0.313, -5.981], [0.104, -0.052, -5.721], [-3.846, 4.08, -3.846], [0.0, 4.08, -3.846], [-1.923, 2.72, -3.846], [-5.77, 2.72, -3.846], [-1.923, 1.36, -1.923], [-5.77, 1.36, -1.923], [0.0, 0.0, -1.923], [-3.846, 0.0, -1.923], [0.0, 4.08, 0.0], [-3.846, 4.08, 0.0], [-5.77, 2.72, 0.0], [-1.923, 2.72, 0.0], [-5.77, 1.36, 1.923], [-1.923, 1.36, 1.923], [-3.846, 0.0, 1.923], [0.0, 0.0, 1.923], [-3.846, 4.08, 3.846], [0.0, 4.08, 3.846], [-1.923, 2.72, 3.846], [-5.77, 2.72, 3.846], [-1.953, 1.352, 5.763], [-5.807, 1.354, 5.78], [-0.03, 0.004, 5.794], [-3.89, -0.014, 5.735], [-5.442, 2.197, 7.958], [-1.824, 2.764, 7.636], [-3.802, 4.049, 7.636], [0.064, 4.145, 7.774], [-3.887, 0.609, 8.846], [-5.77, 4.171, 9.6], [-7.004, 1.432, 9.839], [-1.727, 1.596, 9.688], [-0.711, 4.54, 10.078], [-3.835, 2.862, 10.884], [-4.568, 0.444, 11.078], [-6.203, 2.824, 11.768], [-2.134, 0.208, 11.817], [-1.515, 2.901, 12.046], [-6.931, 0.058, 12.124], [-4.135, 4.318, 13.189], [-4.167, 1.623, 13.266], [-7.144, 2.953, 14.09], [-1.193, 0.249, 14.137], [-2.219, 2.96, 15.01], [-6.089, 0.22, 15.013], [-3.223, 0.212, 15.854], [-5.103, 2.939, 15.843], [-0.312, 4.306, 16.812], [-0.311, 1.587, 16.816], [-5.098, 0.237, 17.769], [-3.23, 2.957, 17.766], [-2.236, 0.232, 18.63], [-6.089, 2.954, 18.621], [-7.076, 0.235, 19.502], [-1.241, 2.943, 19.486], [-4.182, 4.316, 20.424], [-4.174, 1.585, 20.443], [-1.257, 0.28, 21.402], [-7.064, 2.9, 21.393]]}}, {"contact_face": "(210)", "contact_strains_percent": [2.8, -2.5], "area_angstrom2": 62.8, "formula": "Si76Sn9Ta31", "electron_barrier_eV": 0.32, "hole_barrier_eV": 0.8, "interface_energy_J_per_m2": 0.63, "rough_electron_barriers_at_the_semiconductors_upper_and_lower_faces_from_the_field_in_its_middle_eV": [0.26, 0.38], "depth_of_the_deepest_atom_whose_bonding_differs_from_the_bulks_angstrom": 3.8, "k_mesh": [6, 2, 1], "largest_force_eV_per_angstrom": 0.089, "relaxation_settled": true, "thickest_mixed_layer_angstrom": 2.5, "contact_atoms": 40, "contact_atoms_over_3.6_angstrom_from_the_semiconductors": 20, "structure_from_the_learned_potential": {"lattice_angstrom": [[0.0, 5.44, 0.0], [-11.539, 0.0, 0.0], [5.393, -2.047, 35.357]], "species": ["Sn", "Ta", "Ta", "Sn", "Ta", "Ta", "Ta", "Ta", "Si", "Ta", "Si", "Si", "Si", "Si", "Si", "Si", "Si", "Si", "Si", "Si", "Si", "Si", "Si", "Si", "Si", "Si", "Si", "Si", "Si", "Si", "Si", "Si", "Si", "Si", "Si", "Si", "Si", "Si", "Si", "Si", "Si", "Si", "Si", "Si", "Si", "Si", "Si", "Si", "Si", "Si", "Si", "Si", "Si", "Si", "Si", "Si", "Si", "Si", "Si", "Si", "Si", "Si", "Si", "Si", "Si", "Si", "Si", "Si", "Si", "Si", "Si", "Si", "Si", "Si", "Si", "Si", "Si", "Si", "Si", "Ta", "Si", "Si", "Si", "Si", "Si", "Ta", "Ta", "Ta", "Ta", "Si", "Sn", "Ta", "Sn", "Ta", "Sn", "Ta", "Ta", "Ta", "Ta", "Ta", "Sn", "Ta", "Ta", "Ta", "Ta", "Sn", "Ta", "Ta", "Sn", "Ta", "Ta", "Ta", "Ta", "Sn", "Ta", "Ta"], "cartesian_positions_angstrom": [[-6.98, 0.597, -15.079], [-0.143, 0.473, -14.442], [-4.693, 4.742, -13.926], [-10.571, 3.096, -13.821], [-4.69, 2.014, -13.891], [-1.937, 3.527, -13.676], [-7.638, 3.266, -13.652], [-9.231, 0.488, -13.417], [-2.516, 0.694, -13.094], [-6.644, 0.515, -12.068], [-11.294, 5.062, -11.98], [-5.871, 3.196, -11.795], [-3.691, 4.163, -11.623], [-8.701, 4.392, -11.468], [-8.708, 2.037, -11.482], [-2.146, 2.4, -11.473], [-5.73, 1.373, -9.773], [-11.513, 0.072, -9.677], [-3.805, 5.419, -9.609], [-7.74, -0.023, -9.554], [-1.912, 1.339, -9.464], [-9.595, 1.394, -9.432], [-5.764, 2.653, -7.759], [0.003, 4.117, -7.746], [-3.875, 4.061, -7.7], [-7.639, 4.044, -7.676], [-1.92, 2.771, -7.639], [-9.615, 2.795, -7.615], [-1.925, 1.363, -5.757], [-9.611, 1.36, -5.756], [-5.759, 1.352, -5.782], [-0.003, 0.011, -5.787], [-7.676, -0.002, -5.774], [-3.85, -0.01, -5.776], [0.0, 4.08, -3.846], [-7.693, 4.08, -3.846], [-3.846, 4.08, -3.846], [-9.616, 2.72, -3.846], [-5.77, 2.72, -3.846], [-1.923, 2.72, -3.846], [-9.616, 1.36, -1.923], [-5.77, 1.36, -1.923], [-1.923, 1.36, -1.923], [-7.693, 0.0, -1.923], [-3.846, 0.0, -1.923], [0.0, 0.0, -1.923], [-7.693, 4.08, 0.0], [-3.846, 4.08, 0.0], [0.0, 4.08, 0.0], [-5.77, 2.72, 0.0], [-1.923, 2.72, 0.0], [-9.616, 2.72, 0.0], [-5.77, 1.36, 1.923], [-1.923, 1.36, 1.923], [-9.616, 1.36, 1.923], [-3.846, 0.0, 1.923], [0.0, 0.0, 1.923], [-7.693, 0.0, 1.923], [-3.846, 4.08, 3.846], [0.0, 4.08, 3.846], [-7.693, 4.08, 3.846], [-1.923, 2.72, 3.846], [-9.616, 2.72, 3.846], [-5.77, 2.72, 3.846], [-1.908, 1.309, 5.72], [-9.616, 1.349, 5.741], [-5.754, 1.383, 5.811], [0.013, -0.024, 5.829], [-7.668, 0.017, 5.774], [-3.854, -0.028, 5.753], [-9.67, 2.81, 7.569], [-2.332, 2.346, 7.75], [-3.94, 4.075, 7.71], [-7.718, 4.093, 7.687], [-5.852, 2.69, 7.81], [-11.55, 4.165, 7.86], [-3.548, 0.628, 8.958], [-9.364, 1.535, 9.428], [-7.588, -0.025, 9.627], [-1.923, 4.11, 9.684], [-1.44, 1.428, 9.826], [-5.589, 1.439, 9.872], [-11.007, -0.097, 9.966], [-4.308, 3.842, 10.77], [-8.464, 3.737, 11.22], [-3.338, 1.32, 11.683], [-9.021, 1.112, 11.861], [-6.27, -0.118, 11.967], [-6.206, 2.616, 12.14], [-1.902, 4.139, 12.17], [-0.434, 1.493, 12.258], [-10.901, 4.165, 12.468], [-4.137, 4.092, 13.501], [-8.601, 3.95, 13.779], [-7.393, 1.221, 14.401], [-4.489, 1.342, 14.37], [-1.703, -0.003, 14.424], [-10.259, 1.253, 14.413], [-1.762, 2.686, 14.46], [-6.372, 3.948, 15.111], [-10.924, 3.991, 15.516], [-3.986, 4.012, 16.289], [-8.611, -0.082, 16.742], [-11.472, 1.278, 16.741], [-8.601, 2.635, 16.737], [-2.841, 1.3, 16.833], [-5.729, 1.272, 16.812], [-1.663, 4.016, 17.365], [-6.294, 3.996, 18.006], [-10.882, 4.026, 18.516], [-3.938, -0.133, 19.159], [-6.84, 1.279, 19.192], [-3.999, 2.581, 19.256], [-9.724, 1.314, 19.112], [-1.105, 1.264, 19.202], [-8.606, 4.044, 19.715]]}, "structure_relaxed_in_r2scan": {"lattice_angstrom": [[0.0, 5.44, 0.0], [-11.539, 0.0, 0.0], [5.4, -2.1, 35.358]], "species": ["Sn", "Ta", "Ta", "Sn", "Ta", "Ta", "Ta", "Ta", "Si", "Ta", "Si", "Si", "Si", "Si", "Si", "Si", "Si", "Si", "Si", "Si", "Si", "Si", "Si", "Si", "Si", "Si", "Si", "Si", "Si", "Si", "Si", "Si", "Si", "Si", "Si", "Si", "Si", "Si", "Si", "Si", "Si", "Si", "Si", "Si", "Si", "Si", "Si", "Si", "Si", "Si", "Si", "Si", "Si", "Si", "Si", "Si", "Si", "Si", "Si", "Si", "Si", "Si", "Si", "Si", "Si", "Si", "Si", "Si", "Si", "Si", "Si", "Si", "Si", "Si", "Si", "Si", "Si", "Si", "Si", "Ta", "Si", "Si", "Si", "Si", "Si", "Ta", "Ta", "Ta", "Ta", "Si", "Sn", "Ta", "Sn", "Ta", "Sn", "Ta", "Ta", "Ta", "Ta", "Ta", "Sn", "Ta", "Ta", "Ta", "Ta", "Sn", "Ta", "Ta", "Sn", "Ta", "Ta", "Ta", "Ta", "Sn", "Ta", "Ta"], "cartesian_positions_angstrom": [[-7.029, 0.592, -15.065], [-0.185, 0.481, -14.407], [-4.755, 4.732, -13.899], [-10.579, 3.109, -13.871], [-4.748, 2.015, -13.934], [-1.976, 3.537, -13.658], [-7.671, 3.26, -13.621], [-9.27, 0.53, -13.396], [-2.577, 0.727, -13.092], [-6.676, 0.493, -12.011], [-11.263, 4.957, -11.944], [-5.894, 3.147, -11.754], [-3.728, 4.093, -11.58], [-8.807, 4.389, -11.446], [-8.699, 2.045, -11.455], [-2.088, 2.39, -11.444], [-5.701, 1.426, -9.796], [-11.538, 0.046, -9.64], [-3.806, 5.438, -9.628], [-7.757, -0.031, -9.577], [-1.914, 1.328, -9.432], [-9.616, 1.358, -9.424], [-5.78, 2.663, -7.754], [0.001, 4.117, -7.714], [-3.885, 4.077, -7.711], [-7.655, 4.052, -7.687], [-1.928, 2.78, -7.627], [-9.624, 2.784, -7.62], [-1.943, 1.357, -5.757], [-9.603, 1.357, -5.76], [-5.772, 1.354, -5.782], [-0.004, 0.025, -5.776], [-7.676, -0.012, -5.774], [-3.87, -0.014, -5.775], [0.0, 4.08, -3.846], [-7.693, 4.08, -3.846], [-3.846, 4.08, -3.846], [-9.616, 2.72, -3.846], [-5.77, 2.72, -3.846], [-1.923, 2.72, -3.846], [-9.616, 1.36, -1.923], [-5.77, 1.36, -1.923], [-1.923, 1.36, -1.923], [-7.693, 0.0, -1.923], [-3.846, 0.0, -1.923], [0.0, 0.0, -1.923], [-7.693, 4.08, 0.0], [-3.846, 4.08, 0.0], [0.0, 4.08, 0.0], [-5.77, 2.72, 0.0], [-1.923, 2.72, 0.0], [-9.616, 2.72, 0.0], [-5.77, 1.36, 1.923], [-1.923, 1.36, 1.923], [-9.616, 1.36, 1.923], [-3.846, 0.0, 1.923], [0.0, 0.0, 1.923], [-7.693, 0.0, 1.923], [-3.846, 4.08, 3.846], [0.0, 4.08, 3.846], [-7.693, 4.08, 3.846], [-1.923, 2.72, 3.846], [-9.616, 2.72, 3.846], [-5.77, 2.72, 3.846], [-1.91, 1.333, 5.736], [-9.607, 1.345, 5.74], [-5.756, 1.381, 5.808], [0.011, -0.016, 5.817], [-7.662, 0.002, 5.776], [-3.856, -0.012, 5.751], [-9.681, 2.795, 7.575], [-2.356, 2.389, 7.759], [-3.974, 4.098, 7.711], [-7.712, 4.064, 7.688], [-5.849, 2.656, 7.826], [-11.548, 4.172, 7.833], [-3.499, 0.661, 8.963], [-9.405, 1.48, 9.415], [-7.636, -0.085, 9.646], [-1.929, 4.115, 9.667], [-1.389, 1.452, 9.872], [-5.595, 1.408, 9.893], [-11.039, -0.121, 9.97], [-4.322, 3.883, 10.762], [-8.475, 3.751, 11.244], [-3.332, 1.369, 11.686], [-9.01, 1.134, 11.862], [-6.274, -0.097, 12.008], [-6.19, 2.629, 12.145], [-1.868, 4.008, 12.162], [-0.431, 1.486, 12.279], [-10.877, 4.176, 12.482], [-4.1, 4.091, 13.506], [-8.609, 3.968, 13.803], [-7.401, 1.242, 14.425], [-4.515, 1.341, 14.341], [-1.669, -0.031, 14.432], [-10.252, 1.232, 14.401], [-1.749, 2.659, 14.468], [-6.354, 3.962, 15.098], [-10.9, 3.976, 15.558], [-3.99, 3.974, 16.302], [-8.594, -0.086, 16.758], [-11.482, 1.267, 16.741], [-8.591, 2.618, 16.777], [-2.841, 1.272, 16.824], [-5.721, 1.259, 16.799], [-1.662, 3.998, 17.362], [-6.298, 3.989, 18.012], [-10.897, 3.992, 18.551], [-3.929, -0.146, 19.146], [-6.881, 1.278, 19.193], [-4.004, 2.566, 19.23], [-9.742, 1.289, 19.109], [-1.104, 1.219, 19.224], [-8.614, 4.027, 19.716]]}}, {"contact_face": "(100)", "contact_strains_percent": [2.8, -3.1], "area_angstrom2": 83.7, "formula": "Si102Sn14Ta49", "electron_barrier_eV": 0.37, "hole_barrier_eV": 0.75, "interface_energy_J_per_m2": 0.65, "k_mesh": [6, 2, 1], "largest_force_eV_per_angstrom": 0.051, "relaxation_settled": true, "thickest_mixed_layer_angstrom": 2.0, "contact_atoms": 63, "contact_atoms_over_3.6_angstrom_from_the_semiconductors": 34, "structure_from_the_learned_potential": {"lattice_angstrom": [[0.0, 5.44, 0.0], [-15.386, 0.0, 0.0], [-3.047, -0.521, 37.505]], "species": ["Ta", "Ta", "Ta", "Sn", "Sn", "Ta", "Ta", "Ta", "Ta", "Ta", "Ta", "Sn", "Ta", "Ta", "Ta", "Si", "Si", "Si", "Si", "Si", "Si", "Si", "Ta", "Si", "Si", "Si", "Si", "Si", "Si", "Si", "Si", "Si", "Si", "Si", "Si", "Si", "Si", "Si", "Si", "Si", "Si", "Si", "Si", "Si", "Si", "Si", "Si", "Si", "Si", "Si", "Si", "Si", "Si", "Si", "Si", "Si", "Si", "Si", "Si", "Si", "Si", "Si", "Si", "Si", "Si", "Si", "Si", "Si", "Si", "Si", "Si", "Si", "Si", "Si", "Si", "Si", "Si", "Si", "Si", "Si", "Si", "Si", "Si", "Si", "Si", "Si", "Si", "Si", "Si", "Si", "Si", "Si", "Si", "Si", "Si", "Si", "Si", "Si", "Si", "Si", "Si", "Si", "Si", "Si", "Si", "Si", "Si", "Si", "Si", "Si", "Si", "Si", "Si", "Si", "Si", "Si", "Si", "Ta", "Ta", "Ta", "Sn", "Sn", "Ta", "Ta", "Ta", "Ta", "Ta", "Ta", "Si", "Ta", "Ta", "Ta", "Ta", "Ta", "Ta", "Ta", "Ta", "Ta", "Sn", "Sn", "Sn", "Ta", "Ta", "Ta", "Sn", "Sn", "Sn", "Ta", "Ta", "Ta", "Ta", "Ta", "Ta", "Ta", "Ta", "Ta", "Ta", "Ta", "Ta", "Ta", "Ta", "Ta", "Sn", "Sn", "Sn"], "cartesian_positions_angstrom": [[-7.211, 0.781, -14.97], [-12.39, 0.806, -14.91], [-2.051, 0.705, -14.874], [-4.652, 0.719, -13.918], [-9.765, 0.756, -13.878], [-0.815, 3.515, -13.656], [-13.615, 3.597, -13.626], [-8.495, 3.513, -13.686], [-5.957, 3.441, -13.663], [-3.383, 3.439, -13.583], [-11.057, 3.485, -13.601], [-14.918, 0.861, -13.407], [-12.123, 0.942, -12.154], [-7.132, 0.884, -12.185], [-2.38, 0.445, -12.026], [-4.714, 2.13, -11.606], [-4.799, 4.696, -11.603], [-9.714, 2.307, -11.565], [-14.996, 4.087, -11.424], [-1.911, 3.227, -11.324], [-12.333, 3.596, -11.293], [-7.402, 3.529, -11.329], [-9.714, 4.996, -11.312], [-13.351, 1.529, -9.824], [-15.297, 0.15, -9.656], [-1.884, 1.475, -9.636], [-5.786, 1.401, -9.643], [-7.69, 5.34, -9.63], [-11.648, 5.325, -9.582], [-3.848, 0.01, -9.586], [-9.649, 1.297, -9.374], [-13.465, 2.716, -7.768], [-15.362, 4.137, -7.757], [-5.776, 2.732, -7.71], [-3.819, 4.052, -7.713], [-1.886, 2.744, -7.671], [-7.661, 4.084, -7.649], [-11.583, 4.064, -7.625], [-9.62, 2.765, -7.601], [-13.482, 1.378, -5.803], [-9.617, 1.345, -5.737], [-5.75, 1.364, -5.784], [-1.906, 1.349, -5.768], [-11.562, 0.02, -5.75], [-7.679, 0.018, -5.751], [-3.835, -0.009, -5.787], [0.01, -0.013, -5.781], [-11.539, 4.08, -3.846], [-7.693, 4.08, -3.846], [-3.846, 4.08, -3.846], [0.0, 4.08, -3.846], [-9.616, 2.72, -3.846], [-5.77, 2.72, -3.846], [-1.923, 2.72, -3.846], [-13.462, 2.72, -3.846], [-9.616, 1.36, -1.923], [-5.77, 1.36, -1.923], [-1.923, 1.36, -1.923], [-13.462, 1.36, -1.923], [-7.693, 0.0, -1.923], [-3.846, 0.0, -1.923], [0.0, 0.0, -1.923], [-11.539, 0.0, -1.923], [-7.693, 4.08, 0.0], [-3.846, 4.08, 0.0], [0.0, 4.08, 0.0], [-11.539, 4.08, 0.0], [-5.77, 2.72, 0.0], [-1.923, 2.72, 0.0], [-13.462, 2.72, 0.0], [-9.616, 2.72, 0.0], [-5.77, 1.36, 1.923], [-1.923, 1.36, 1.923], [-13.462, 1.36, 1.923], [-9.616, 1.36, 1.923], [-3.846, 0.0, 1.923], [0.0, 0.0, 1.923], [-11.539, 0.0, 1.923], [-7.693, 0.0, 1.923], [-3.846, 4.08, 3.846], [0.0, 4.08, 3.846], [-11.539, 4.08, 3.846], [-7.693, 4.08, 3.846], [-1.923, 2.72, 3.846], [-13.462, 2.72, 3.846], [-9.616, 2.72, 3.846], [-5.77, 2.72, 3.846], [-1.926, 1.347, 5.746], [-13.465, 1.344, 5.741], [-9.611, 1.349, 5.752], [-5.777, 1.349, 5.756], [-0.004, -0.002, 5.773], [-11.54, -0.005, 5.796], [-7.696, -0.026, 5.806], [-3.851, -0.007, 5.8], [-9.655, 2.729, 7.654], [-5.742, 2.726, 7.661], [-15.392, 4.041, 7.689], [-13.456, 2.698, 7.639], [-1.945, 2.699, 7.648], [-3.831, 4.097, 7.757], [-11.57, 4.094, 7.746], [-7.697, 4.081, 7.793], [-15.398, 5.452, 9.586], [-9.812, 1.317, 9.5], [-5.586, 1.321, 9.516], [-13.427, 1.383, 9.572], [-1.977, 1.385, 9.582], [-7.697, 0.138, 9.678], [-11.798, 5.091, 9.903], [-3.605, 5.094, 9.915], [-10.363, 2.971, 11.108], [-5.035, 2.975, 11.128], [-12.998, 3.178, 11.128], [-2.405, 3.175, 11.143], [-15.405, 4.476, 11.815], [-7.69, 4.202, 11.564], [-15.387, 1.685, 11.547], [-9.964, 0.142, 11.806], [-5.425, 0.152, 11.834], [-12.711, 0.324, 13.129], [-2.692, 0.318, 13.177], [-11.491, 3.006, 13.396], [-3.906, 3.0, 13.421], [-8.952, 2.91, 13.404], [-6.438, 2.922, 13.427], [-14.06, 3.048, 13.537], [-1.343, 3.04, 13.545], [-7.695, 0.356, 13.51], [-10.169, 0.232, 14.56], [-15.392, 0.304, 14.327], [-5.231, 0.227, 14.595], [-7.697, 4.352, 15.864], [-2.586, 4.359, 15.857], [-12.82, 4.365, 15.814], [-7.7, 1.574, 15.911], [-2.58, 1.588, 15.907], [-12.828, 1.6, 15.856], [-10.255, 2.967, 16.0], [-5.144, 2.961, 16.039], [-15.396, 2.981, 16.058], [-10.269, 0.247, 17.206], [-5.108, 0.241, 17.254], [-15.419, 0.264, 17.147], [-7.692, 0.215, 18.533], [-2.557, 0.217, 18.611], [-12.852, 0.246, 18.49], [-8.969, 2.936, 18.586], [-3.843, 2.936, 18.625], [-14.113, 2.96, 18.6], [-11.561, 2.965, 18.57], [-6.417, 2.936, 18.631], [-1.298, 2.941, 18.611], [-10.277, 0.252, 19.89], [-5.134, 0.207, 19.972], [-15.382, 0.278, 19.92], [-7.684, 4.295, 21.135], [-2.592, 4.366, 21.389], [-12.836, 4.339, 21.126], [-7.719, 1.585, 21.144], [-2.557, 1.592, 21.303], [-12.844, 1.612, 21.135], [-10.271, 2.98, 21.184], [-5.138, 2.916, 21.253], [-15.401, 3.005, 21.24]]}, "structure_relaxed_in_r2scan": {"lattice_angstrom": [[0.0, 5.44, 0.0], [-15.386, 0.0, 0.0], [-3.164, -0.585, 37.527]], "species": ["Ta", "Ta", "Ta", "Sn", "Sn", "Ta", "Ta", "Ta", "Ta", "Ta", "Ta", "Sn", "Ta", "Ta", "Ta", "Si", "Si", "Si", "Si", "Si", "Si", "Si", "Ta", "Si", "Si", "Si", "Si", "Si", "Si", "Si", "Si", "Si", "Si", "Si", "Si", "Si", "Si", "Si", "Si", "Si", "Si", "Si", "Si", "Si", "Si", "Si", "Si", "Si", "Si", "Si", "Si", "Si", "Si", "Si", "Si", "Si", "Si", "Si", "Si", "Si", "Si", "Si", "Si", "Si", "Si", "Si", "Si", "Si", "Si", "Si", "Si", "Si", "Si", "Si", "Si", "Si", "Si", "Si", "Si", "Si", "Si", "Si", "Si", "Si", "Si", "Si", "Si", "Si", "Si", "Si", "Si", "Si", "Si", "Si", "Si", "Si", "Si", "Si", "Si", "Si", "Si", "Si", "Si", "Si", "Si", "Si", "Si", "Si", "Si", "Si", "Si", "Si", "Si", "Si", "Si", "Si", "Si", "Ta", "Ta", "Ta", "Sn", "Sn", "Ta", "Ta", "Ta", "Ta", "Ta", "Ta", "Si", "Ta", "Ta", "Ta", "Ta", "Ta", "Ta", "Ta", "Ta", "Ta", "Sn", "Sn", "Sn", "Ta", "Ta", "Ta", "Sn", "Sn", "Sn", "Ta", "Ta", "Ta", "Ta", "Ta", "Ta", "Ta", "Ta", "Ta", "Ta", "Ta", "Ta", "Ta", "Ta", "Ta", "Sn", "Sn", "Sn"], "cartesian_positions_angstrom": [[-7.114, 0.834, -14.944], [-12.308, 0.854, -14.917], [-1.941, 0.676, -14.796], [-4.56, 0.719, -13.853], [-9.693, 0.875, -13.861], [-0.697, 3.397, -13.61], [-13.537, 3.619, -13.639], [-8.41, 3.649, -13.735], [-5.868, 3.436, -13.659], [-3.26, 3.466, -13.585], [-10.974, 3.594, -13.649], [-14.806, 0.787, -13.419], [-12.082, 1.02, -12.133], [-7.08, 1.03, -12.148], [-2.292, 0.373, -11.903], [-4.605, 2.145, -11.565], [-4.678, 4.588, -11.551], [-9.627, 2.45, -11.563], [-14.8, 3.571, -11.24], [-1.867, 3.173, -11.295], [-12.13, 3.664, -11.334], [-7.37, 3.62, -11.35], [-9.658, 5.13, -11.302], [-13.667, 1.644, -9.954], [-15.354, -0.028, -9.762], [-1.83, 1.483, -9.584], [-5.777, 1.404, -9.642], [-7.663, 5.361, -9.598], [-11.731, 5.387, -9.664], [-3.817, 0.054, -9.567], [-9.672, 1.333, -9.411], [-13.529, 2.692, -7.796], [-15.407, 4.14, -7.739], [-5.782, 2.734, -7.7], [-3.825, 4.057, -7.707], [-1.898, 2.733, -7.624], [-7.68, 4.082, -7.646], [-11.666, 4.105, -7.697], [-9.677, 2.805, -7.623], [-13.498, 1.387, -5.81], [-9.649, 1.36, -5.758], [-5.762, 1.361, -5.781], [-1.924, 1.337, -5.746], [-11.586, 0.014, -5.769], [-7.702, 0.026, -5.754], [-3.849, -0.015, -5.78], [-0.001, -0.009, -5.772], [-11.539, 4.08, -3.846], [-7.693, 4.08, -3.846], [-3.846, 4.08, -3.846], [0.0, 4.08, -3.846], [-9.616, 2.72, -3.846], [-5.77, 2.72, -3.846], [-1.923, 2.72, -3.846], [-13.462, 2.72, -3.846], [-9.616, 1.36, -1.923], [-5.77, 1.36, -1.923], [-1.923, 1.36, -1.923], [-13.462, 1.36, -1.923], [-7.693, 0.0, -1.923], [-3.846, 0.0, -1.923], [0.0, 0.0, -1.923], [-11.539, 0.0, -1.923], [-7.693, 4.08, 0.0], [-3.846, 4.08, 0.0], [0.0, 4.08, 0.0], [-11.539, 4.08, 0.0], [-5.77, 2.72, 0.0], [-1.923, 2.72, 0.0], [-13.462, 2.72, 0.0], [-9.616, 2.72, 0.0], [-5.77, 1.36, 1.923], [-1.923, 1.36, 1.923], [-13.462, 1.36, 1.923], [-9.616, 1.36, 1.923], [-3.846, 0.0, 1.923], [0.0, 0.0, 1.923], [-11.539, 0.0, 1.923], [-7.693, 0.0, 1.923], [-3.846, 4.08, 3.846], [0.0, 4.08, 3.846], [-11.539, 4.08, 3.846], [-7.693, 4.08, 3.846], [-1.923, 2.72, 3.846], [-13.462, 2.72, 3.846], [-9.616, 2.72, 3.846], [-5.77, 2.72, 3.846], [-1.925, 1.346, 5.737], [-13.462, 1.344, 5.734], [-9.603, 1.361, 5.76], [-5.78, 1.362, 5.763], [-0.001, 0.001, 5.767], [-11.53, 0.002, 5.793], [-7.691, -0.022, 5.817], [-3.854, 0.001, 5.796], [-9.645, 2.755, 7.653], [-5.735, 2.752, 7.661], [-15.386, 4.033, 7.661], [-13.445, 2.705, 7.622], [-1.942, 2.706, 7.628], [-3.816, 4.117, 7.757], [-11.568, 4.116, 7.748], [-7.689, 4.113, 7.831], [-15.387, 5.438, 9.558], [-9.765, 1.385, 9.525], [-5.616, 1.392, 9.545], [-13.425, 1.378, 9.545], [-1.963, 1.379, 9.553], [-7.689, 0.163, 9.747], [-11.84, 5.072, 9.925], [-3.549, 5.073, 9.937], [-10.34, 2.986, 11.141], [-5.04, 2.993, 11.164], [-12.951, 3.148, 11.104], [-2.434, 3.145, 11.121], [-15.398, 4.446, 11.803], [-7.687, 4.142, 11.603], [-15.386, 1.672, 11.545], [-9.907, 0.137, 11.749], [-5.473, 0.141, 11.772], [-12.667, 0.272, 13.21], [-2.722, 0.26, 13.252], [-11.479, 2.936, 13.405], [-3.905, 2.921, 13.433], [-8.948, 2.832, 13.436], [-6.429, 2.866, 13.468], [-14.036, 3.008, 13.496], [-1.352, 3.002, 13.512], [-7.683, 0.271, 13.588], [-10.16, 0.177, 14.565], [-15.385, 0.276, 14.224], [-5.224, 0.169, 14.606], [-7.685, 4.293, 15.909], [-2.583, 4.321, 15.922], [-12.807, 4.328, 15.88], [-7.685, 1.53, 15.969], [-2.552, 1.545, 15.955], [-12.811, 1.562, 15.897], [-10.241, 2.914, 16.021], [-5.128, 2.9, 16.068], [-15.378, 2.962, 16.026], [-10.267, 0.2, 17.22], [-5.116, 0.187, 17.279], [-15.423, 0.246, 17.128], [-7.693, 0.158, 18.584], [-2.568, 0.188, 18.634], [-12.858, 0.218, 18.525], [-8.963, 2.872, 18.622], [-3.838, 2.895, 18.681], [-14.119, 2.929, 18.614], [-11.578, 2.942, 18.575], [-6.42, 2.891, 18.648], [-1.311, 2.92, 18.588], [-10.28, 0.246, 19.92], [-5.136, 0.131, 20.027], [-15.395, 0.241, 19.923], [-7.685, 4.254, 21.19], [-2.636, 4.3, 21.347], [-12.857, 4.326, 21.168], [-7.741, 1.534, 21.206], [-2.553, 1.52, 21.337], [-12.844, 1.59, 21.14], [-10.281, 2.968, 21.201], [-5.158, 2.828, 21.298], [-15.414, 2.973, 21.234]]}}, {"contact_face": "(100)", "contact_strains_percent": [2.8, -3.1], "area_angstrom2": 83.7, "formula": "Si105Sn14Ta48", "electron_barrier_eV": 0.45, "hole_barrier_eV": 0.67, "interface_energy_J_per_m2": 0.94, "k_mesh": [4, 4, 1], "largest_force_eV_per_angstrom": 0.077, "relaxation_settled": true, "thickest_mixed_layer_angstrom": 2.5, "contact_atoms": 62, "contact_atoms_over_3.6_angstrom_from_the_semiconductors": 33, "structure_from_the_learned_potential": {"lattice_angstrom": [[-7.693, 0.0, 0.0], [-3.846, -10.879, 0.0], [3.986, 5.221, 38.176]], "species": ["Ta", "Ta", "Ta", "Si", "Sn", "Ta", "Sn", "Ta", "Ta", "Ta", "Ta", "Ta", "Ta", "Ta", "Si", "Si", "Si", "Si", "Si", "Si", "Si", "Ta", "Si", "Si", "Si", "Si", "Si", "Si", "Si", "Si", "Si", "Si", "Si", "Si", "Si", "Si", "Si", "Si", "Si", "Si", "Si", "Si", "Si", "Si", "Si", "Si", "Si", "Si", "Si", "Si", "Si", "Si", "Si", "Si", "Si", "Si", "Si", "Si", "Si", "Si", "Si", "Si", "Si", "Si", "Si", "Si", "Si", "Si", "Si", "Si", "Si", "Si", "Si", "Si", "Si", "Si", "Si", "Si", "Si", "Si", "Si", "Si", "Si", "Si", "Si", "Si", "Si", "Si", "Si", "Si", "Si", "Si", "Si", "Si", "Si", "Si", "Si", "Si", "Si", "Si", "Si", "Si", "Si", "Si", "Si", "Si", "Si", "Si", "Si", "Si", "Si", "Ta", "Si", "Si", "Si", "Si", "Si", "Si", "Si", "Ta", "Ta", "Si", "Ta", "Ta", "Ta", "Ta", "Ta", "Ta", "Sn", "Sn", "Sn", "Ta", "Ta", "Ta", "Ta", "Ta", "Ta", "Sn", "Sn", "Sn", "Ta", "Ta", "Ta", "Ta", "Ta", "Ta", "Ta", "Ta", "Ta", "Sn", "Sn", "Sn", "Ta", "Ta", "Ta", "Ta", "Ta", "Ta", "Ta", "Ta", "Ta", "Sn", "Sn", "Sn", "Ta", "Ta", "Ta"], "cartesian_positions_angstrom": [[-2.856, -4.91, -14.988], [-6.508, -8.438, -14.937], [-6.544, -1.199, -14.749], [-4.716, -6.636, -13.888], [-8.516, -3.122, -13.99], [-5.595, -4.034, -13.842], [-8.516, -10.143, -13.75], [-7.44, -5.86, -13.763], [-3.666, -2.244, -13.73], [-1.856, -0.277, -13.68], [-9.595, -7.41, -13.682], [-3.759, -9.323, -13.626], [-2.638, -4.927, -12.305], [-6.332, -8.56, -12.249], [-5.714, -2.163, -12.139], [-7.626, -0.73, -11.888], [-4.124, -7.274, -11.591], [-1.897, -2.343, -11.618], [-3.565, -0.72, -11.557], [-8.064, -6.689, -11.459], [-9.804, -8.5, -11.399], [-7.513, -3.966, -11.474], [-3.869, -5.493, -9.841], [-5.776, -9.334, -9.719], [-1.888, -4.102, -9.685], [-5.743, -4.063, -9.649], [-3.924, -10.819, -9.63], [-7.698, -5.524, -9.429], [-7.627, -10.758, -9.434], [-9.65, -9.598, -9.403], [-3.804, -6.728, -7.77], [-7.732, -1.39, -7.769], [-1.961, -2.744, -7.736], [-5.792, -2.733, -7.708], [-5.698, -8.126, -7.716], [-3.862, -1.394, -7.657], [-9.622, -8.122, -7.612], [-7.653, -6.852, -7.554], [-9.631, -9.542, -5.745], [-5.745, -9.509, -5.791], [-5.758, -4.065, -5.768], [-1.927, -4.071, -5.783], [-7.686, -5.403, -5.725], [-3.842, -5.427, -5.793], [-3.835, 0.009, -5.765], [-0.012, -0.038, -5.804], [-7.693, -6.8, -3.846], [-3.846, -6.8, -3.846], [-3.846, -1.36, -3.846], [-7.693, -1.36, -3.846], [-5.77, -2.72, -3.846], [-1.923, -2.72, -3.846], [-5.77, -8.159, -3.846], [-9.616, -8.159, -3.846], [-5.77, -4.08, -1.923], [-1.923, -4.08, -1.923], [-5.77, -9.519, -1.923], [-9.616, -9.519, -1.923], [-3.846, 0.0, -1.923], [0.0, 0.0, -1.923], [-3.846, -5.44, -1.923], [-7.693, -5.44, -1.923], [-3.846, -1.36, 0.0], [-7.693, -1.36, 0.0], [-3.846, -6.8, 0.0], [-7.693, -6.8, 0.0], [-5.77, -8.159, 0.0], [-9.616, -8.159, 0.0], [-1.923, -2.72, 0.0], [-5.77, -2.72, 0.0], [-5.77, -9.519, 1.923], [-9.616, -9.519, 1.923], [-1.923, -4.08, 1.923], [-5.77, -4.08, 1.923], [-3.846, -5.44, 1.923], [-7.693, -5.44, 1.923], [0.0, 0.0, 1.923], [-3.846, 0.0, 1.923], [-3.846, -6.8, 3.846], [-7.693, -6.8, 3.846], [-7.693, -1.36, 3.846], [-3.846, -1.36, 3.846], [-1.923, -2.72, 3.846], [-5.77, -2.72, 3.846], [-9.616, -8.159, 3.846], [-5.77, -8.159, 3.846], [-1.925, -4.103, 5.76], [-5.779, -4.125, 5.758], [-9.626, -9.488, 5.801], [-5.766, -9.493, 5.771], [0.007, 0.035, 5.733], [-3.851, 0.042, 5.746], [-7.716, -5.478, 5.794], [-3.845, -5.462, 5.787], [-3.808, -1.43, 7.57], [-7.63, -1.369, 7.591], [-5.8, -8.105, 7.684], [-1.863, -2.714, 7.654], [-5.749, -2.745, 7.654], [-7.763, -6.817, 7.761], [-3.859, -6.776, 7.759], [-9.676, -8.191, 7.794], [-5.79, -9.578, 9.485], [-3.965, -0.216, 9.513], [-7.754, -0.141, 9.578], [-7.767, -5.362, 9.602], [-3.849, -5.284, 9.614], [-5.834, -4.044, 9.607], [-9.611, -9.613, 9.721], [-1.926, -3.886, 9.699], [-8.341, -2.069, 10.85], [-7.455, -9.58, 11.521], [-4.658, -9.051, 11.516], [-4.381, -1.417, 11.611], [-6.354, -2.967, 11.642], [-9.534, -7.933, 11.715], [-3.23, -6.027, 11.711], [-7.761, -6.053, 11.855], [-1.921, -0.523, 12.008], [-10.389, -10.591, 12.328], [-2.554, -3.212, 12.445], [-5.975, -7.434, 12.59], [-3.605, -7.826, 13.814], [-7.389, -4.238, 13.891], [-9.443, -5.888, 13.876], [-5.49, -2.31, 13.98], [-3.567, -0.578, 13.987], [-5.523, -9.64, 13.993], [-4.563, -4.964, 14.001], [-0.614, -1.533, 14.086], [-8.409, -8.687, 14.081], [-6.42, -6.863, 15.13], [-10.316, -10.534, 15.15], [-2.599, -3.264, 15.184], [-7.358, -9.575, 16.595], [-3.547, -5.942, 16.535], [-7.37, -2.35, 16.634], [-4.533, -1.454, 16.603], [-4.523, -8.694, 16.547], [-8.382, -5.095, 16.545], [-1.675, -0.587, 16.6], [-9.403, -7.832, 16.587], [-5.54, -4.217, 16.602], [-2.607, -3.289, 17.874], [-10.322, -10.519, 17.855], [-6.45, -6.885, 17.854], [-3.53, -0.58, 19.204], [-3.519, -7.843, 19.178], [-7.37, -4.23, 19.224], [-0.688, -1.465, 19.245], [-8.373, -8.69, 19.168], [-4.534, -5.101, 19.222], [-5.531, -2.334, 19.212], [-5.537, -9.573, 19.18], [-9.382, -5.938, 19.216], [-2.616, -3.295, 20.555], [-10.287, -10.511, 20.506], [-6.475, -6.877, 20.606], [-7.347, -9.591, 21.713], [-3.538, -5.937, 21.879], [-7.408, -2.331, 21.936], [-4.537, -1.458, 21.818], [-4.538, -8.674, 21.787], [-8.375, -5.095, 21.888], [-1.661, -0.59, 21.878], [-9.4, -7.828, 21.763], [-5.55, -4.21, 21.843]]}, "structure_relaxed_in_r2scan": {"lattice_angstrom": [[-7.693, 0.0, 0.0], [-3.846, -10.879, 0.0], [3.992, 5.343, 38.304]], "species": ["Ta", "Ta", "Ta", "Si", "Sn", "Ta", "Sn", "Ta", "Ta", "Ta", "Ta", "Ta", "Ta", "Ta", "Si", "Si", "Si", "Si", "Si", "Si", "Si", "Ta", "Si", "Si", "Si", "Si", "Si", "Si", "Si", "Si", "Si", "Si", "Si", "Si", "Si", "Si", "Si", "Si", "Si", "Si", "Si", "Si", "Si", "Si", "Si", "Si", "Si", "Si", "Si", "Si", "Si", "Si", "Si", "Si", "Si", "Si", "Si", "Si", "Si", "Si", "Si", "Si", "Si", "Si", "Si", "Si", "Si", "Si", "Si", "Si", "Si", "Si", "Si", "Si", "Si", "Si", "Si", "Si", "Si", "Si", "Si", "Si", "Si", "Si", "Si", "Si", "Si", "Si", "Si", "Si", "Si", "Si", "Si", "Si", "Si", "Si", "Si", "Si", "Si", "Si", "Si", "Si", "Si", "Si", "Si", "Si", "Si", "Si", "Si", "Si", "Si", "Ta", "Si", "Si", "Si", "Si", "Si", "Si", "Si", "Ta", "Ta", "Si", "Ta", "Ta", "Ta", "Ta", "Ta", "Ta", "Sn", "Sn", "Sn", "Ta", "Ta", "Ta", "Ta", "Ta", "Ta", "Sn", "Sn", "Sn", "Ta", "Ta", "Ta", "Ta", "Ta", "Ta", "Ta", "Ta", "Ta", "Sn", "Sn", "Sn", "Ta", "Ta", "Ta", "Ta", "Ta", "Ta", "Ta", "Ta", "Ta", "Sn", "Sn", "Sn", "Ta", "Ta", "Ta"], "cartesian_positions_angstrom": [[-2.817, -4.936, -14.996], [-6.46, -8.53, -14.951], [-6.509, -1.274, -14.826], [-4.724, -6.689, -13.974], [-8.495, -3.189, -14.028], [-5.598, -4.05, -13.912], [-8.487, -10.22, -13.784], [-7.396, -5.893, -13.787], [-3.646, -2.302, -13.743], [-1.813, -0.304, -13.705], [-9.595, -7.469, -13.707], [-3.713, -9.4, -13.673], [-2.563, -4.933, -12.296], [-6.198, -8.605, -12.229], [-5.674, -2.228, -12.118], [-7.614, -0.805, -11.88], [-4.025, -7.266, -11.683], [-1.868, -2.318, -11.663], [-3.572, -0.666, -11.622], [-7.813, -6.73, -11.442], [-9.608, -8.321, -11.31], [-7.522, -4.036, -11.52], [-3.825, -5.456, -9.859], [-5.815, -9.373, -9.711], [-1.838, -4.092, -9.718], [-5.698, -4.011, -9.655], [-3.933, -10.831, -9.655], [-7.591, -5.474, -9.399], [-7.65, -10.81, -9.445], [-9.654, -9.606, -9.416], [-3.829, -6.723, -7.798], [-7.723, -1.374, -7.767], [-1.943, -2.75, -7.749], [-5.799, -2.746, -7.692], [-5.714, -8.139, -7.727], [-3.865, -1.416, -7.654], [-9.647, -8.129, -7.626], [-7.673, -6.864, -7.565], [-9.633, -9.538, -5.748], [-5.744, -9.509, -5.792], [-5.767, -4.073, -5.761], [-1.928, -4.073, -5.789], [-7.692, -5.415, -5.732], [-3.846, -5.432, -5.805], [-3.834, 0.007, -5.772], [-0.01, -0.036, -5.801], [-7.693, -6.8, -3.846], [-3.846, -6.8, -3.846], [-3.846, -1.36, -3.846], [-7.693, -1.36, -3.846], [-5.77, -2.72, -3.846], [-1.923, -2.72, -3.846], [-5.77, -8.159, -3.846], [-9.616, -8.159, -3.846], [-5.77, -4.08, -1.923], [-1.923, -4.08, -1.923], [-5.77, -9.519, -1.923], [-9.616, -9.519, -1.923], [-3.846, 0.0, -1.923], [0.0, 0.0, -1.923], [-3.846, -5.44, -1.923], [-7.693, -5.44, -1.923], [-3.846, -1.36, 0.0], [-7.693, -1.36, 0.0], [-3.846, -6.8, 0.0], [-7.693, -6.8, 0.0], [-5.77, -8.159, 0.0], [-9.616, -8.159, 0.0], [-1.923, -2.72, 0.0], [-5.77, -2.72, 0.0], [-5.77, -9.519, 1.923], [-9.616, -9.519, 1.923], [-1.923, -4.08, 1.923], [-5.77, -4.08, 1.923], [-3.846, -5.44, 1.923], [-7.693, -5.44, 1.923], [0.0, 0.0, 1.923], [-3.846, 0.0, 1.923], [-3.846, -6.8, 3.846], [-7.693, -6.8, 3.846], [-7.693, -1.36, 3.846], [-3.846, -1.36, 3.846], [-1.923, -2.72, 3.846], [-5.77, -2.72, 3.846], [-9.616, -8.159, 3.846], [-5.77, -8.159, 3.846], [-1.94, -4.11, 5.766], [-5.775, -4.128, 5.773], [-9.629, -9.472, 5.827], [-5.784, -9.474, 5.786], [-0.004, 0.061, 5.678], [-3.859, 0.046, 5.756], [-7.724, -5.483, 5.812], [-3.847, -5.479, 5.794], [-3.813, -1.394, 7.607], [-7.663, -1.408, 7.449], [-5.809, -8.094, 7.712], [-1.894, -2.731, 7.668], [-5.749, -2.732, 7.663], [-7.782, -6.808, 7.798], [-3.863, -6.776, 7.782], [-9.685, -8.217, 7.867], [-5.746, -9.552, 9.533], [-3.99, -0.273, 9.634], [-7.754, -0.139, 9.349], [-7.764, -5.332, 9.641], [-3.832, -5.266, 9.628], [-5.83, -4.014, 9.643], [-9.671, -9.672, 9.797], [-1.923, -3.844, 9.759], [-8.148, -1.806, 10.902], [-7.444, -9.57, 11.518], [-4.651, -9.048, 11.614], [-4.321, -1.468, 11.728], [-6.371, -3.017, 11.728], [-9.376, -7.739, 11.819], [-3.311, -5.99, 11.789], [-7.616, -5.842, 11.939], [-1.879, -0.436, 12.058], [-10.259, -10.37, 12.436], [-2.379, -3.196, 12.411], [-5.896, -7.336, 12.619], [-3.52, -7.789, 13.882], [-7.37, -4.124, 13.964], [-9.379, -5.803, 13.932], [-5.462, -2.247, 14.071], [-3.505, -0.516, 14.039], [-5.495, -9.534, 14.099], [-4.515, -4.913, 14.03], [-0.585, -1.432, 14.152], [-8.351, -8.649, 14.13], [-6.39, -6.792, 15.158], [-10.258, -10.461, 15.195], [-2.565, -3.208, 15.226], [-7.302, -9.481, 16.647], [-3.492, -5.86, 16.611], [-7.319, -2.27, 16.698], [-4.474, -1.376, 16.68], [-4.466, -8.617, 16.629], [-8.329, -5.014, 16.618], [-1.624, -0.52, 16.667], [-9.345, -7.754, 16.627], [-5.463, -4.142, 16.671], [-2.558, -3.218, 17.947], [-10.276, -10.453, 17.927], [-6.41, -6.808, 17.91], [-3.494, -0.511, 19.28], [-3.488, -7.762, 19.246], [-7.334, -4.154, 19.295], [-0.63, -1.398, 19.318], [-8.333, -8.63, 19.23], [-4.482, -5.036, 19.294], [-5.458, -2.286, 19.298], [-5.473, -9.515, 19.254], [-9.312, -5.879, 19.291], [-2.564, -3.229, 20.646], [-10.236, -10.448, 20.607], [-6.434, -6.832, 20.676], [-7.297, -9.489, 21.798], [-3.485, -5.859, 21.96], [-7.347, -2.272, 22.043], [-4.479, -1.393, 21.929], [-4.477, -8.605, 21.86], [-8.321, -5.028, 21.959], [-1.599, -0.504, 21.923], [-9.341, -7.762, 21.844], [-5.492, -4.163, 21.921]]}}], "notes_on_the_results": {"notes": ["in all of its cells the two crystals have mixed, so the interface isn't abrupt: the barrier there is that of the mixed layer found, and not of the contact's own crystal and face, and the interface energy includes the heat of that reaction, as far as this thin cell and short search let it go", "the search could add or remove atoms at the chemical potentials given, as if from a reservoir, and the interface energy includes what that gained; had the two crystals been their only source, with pure elements left over, the same cells would give 0.73 J/m², or less if those elements reacted in turn"]}, "run_times": ["structure search with the learned potential PET-MAD, 4 runs (85 to 167 atoms): 322 to 960 s each on 16 vCPUs (AMD EPYC, Intel Xeon).", "r²SCAN relaxation in our DFT code, 4 runs (85 to 167 atoms): 76 to 673 s each on 16 vCPUs (AMD EPYC).", "r²SCAN single point in our DFT code (85 atoms): 236 s on 16 vCPUs (AMD EPYC).", "r²SCAN single point in our DFT code, 3 runs (116 to 167 atoms): 74 to 180 s each on 16 vCPUs (AMD EPYC)."]}